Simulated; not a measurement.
{"subject": "A step of wet etching: the Ge–O bond of Ge(OGeH₃)₂(OH)–OGeH₃, attacked in water by H₂O₂, keeping its O–O bond, with 3 further water molecules", "context": "The cluster is a free molecule that stands for one site of GeO₂, with no lattice to hold it. The etchant is met in peroxide baths. Clusters and etchants are crossed systematically, so this needn't be a workable etch, and one step's rate isn't a film's etch rate.", "cluster_smiles": "[OH][Ge:1]([O][GeH3])([O][GeH3])[O:2][GeH3]", "etchant_smiles": "[OH:3]O", "numbered_atoms": "1 is the centre, 2 leaves it, and 3 or an atom like it attacks. Protons on N, O, S and halogens are free to move, so the names are of the starting forms.", "total_charge": 0, "method": {"search": "A learned potential (OrbMol-v2), with a correction for the solvent that we fitted to DFT, searched at random for the complexes, intermediates and saddles, with protons passing directly or by way of the other molecules. It kept only paths on which the named etchant breaks the named bond, though a water may bind the centre too, and which leave the cluster's other bonds whole. So an attack by another of the molecules, on another bond or on a capping group may be faster. Most of that search ran on a quicker network that we taught to copy the potential, which then refined the lowest. All structures are closed shells, so no path by way of radicals, or of the solid's own electrons and holes, was searched.", "structures_and_vibrations": "B3LYP-D4 in PySCF, in a C-PCM continuum of water with SMD's radii (but at least 2 Å for metals), then converged the lowest candidates, followed each saddle downhill to both its ends by relaxations in short steps, and gave the vibrations, by differences of its forces. Its basis is def2-SVP on H to F, and def2-TZVP on heavier atoms without the main groups' f functions, with diffuse functions on N, chalcogens and halogens. Every structure, vibration and energy here is from DFT or beyond. ", "energies": "Final energies are single points by PySCF, in the def2-TZVPD basis with density fitting, in SMD's continuum of water at 25 °C, with SMD18's radii for Br and I and at least 2 Å for each metal. Elements past Kr have def2's scalar-relativistic core potentials, and there is no other relativity, no spin–orbit coupling and no counterpoise correction. The second continuum is C-PCM, with 1.2 times the van der Waals radii (1.32 Å for H, and at least 2.4 Å for metals) and no surface tensions. The values in a vacuum are on the same structures. There most ions with two or more negative charges don't bind their last electrons, which only the basis holds in.", "charges_and_bond_orders": "Charges, Wiberg's bond orders (both in intrinsic atomic orbitals) and frontier levels are ωB97M-V's in SMD. Atoms are numbered by their lines in that point's own structure, and angles are in degrees.", "free_energies": "A free energy adds to each method's energy the zero-point and thermal terms of a rigid rotor and harmonic oscillator, with Grimme's free-rotor entropy for soft modes, at 1 mol/L. Each state is the lowest arrangement that was found for it, with no symmetry number or entropy of conformers, so values are for one bond. Changes of conformer and of hydrogen bonds, the moves of protons away from an intermediate's centre or within the reactants' and products' complexes, and a metal's uptake of water are all taken to be fast.", "barriers_and_rates": "The barrier is the largest rise in free energy along the path, from the separate reactants, their complex, or any intermediate that is reached before that rise's top. B3LYP-D4, with estimated thermal terms, judges which minima off the path are so reached. But where such a minimum seemed deep enough to raise the barrier, and its way in lay within about 30 kJ/mol of that top, ωB97M-V at 25 °C settles it for all methods. Every method's barrier is along the path that is lowest by ωB97M-V, which needn't be its own lowest. Rates are Eyring's, with no tunnelling or recrossing. The continuum is that of pure water at 25 °C at every temperature, which is a rough stand-in for a hot or concentrated bath, and its own entropy is counted in the energy. Bringing molecules together costs a gas's entropy here, so a barrier from the separate reactants probably grows too fast with temperature, by roughly 15 kJ/mol in 100 K, and these rates give no reliable activation energy."}, "known_errors": "These calculations missed their check against measurements, in every method. On 31 measured rates of molecules in water, ωB97M-V's barriers are 13 kJ/mol (17%) off on average, which is over a hundredfold in rate. It orders 49 of 53 clearly different pairs of molecules' rates rightly, but its differences are about as far off as the measured ones are large. Against 19 etch rates of Si, Ge and their compounds, each taken as one site's barrier, it's 27 kJ/mol (30%) off, and orders only 16 of 21 clear pairs rightly, so it doesn't predict selectivities. Its 22 activation energies are 30 kJ/mol (51%) too low on average. No molecule tested an oxidation, fluoride's attack on Si, or any bond of Si or Ge but Si–O, and nothing tested HfO₂, ZrO₂, a low-k film or any III–V compound but AlN. In our own tests, three new searches in place of the one, with an earlier and less thorough way of following them up, moved 102 barriers by 4 kJ/mol (6%) on average, 13 of them by over 10, and by at most 26. Converging and vibrating the structures again in a triple-zeta basis on every atom moved 21 smaller cases' barriers by 1.2 kJ/mol (1.4%) on average, and by at most 4. The forces leave out the grid's response. Adding it, on a finer grid, moved 34 structures' free energies by 0.3 kJ/mol on average (0.4% of a typical barrier), and by at most 3.", "separate_reactants": {"about": "The zero of every level is the cluster alone at 1 mol/L, and the etchant together with its waters at 1 mol/L, each in the continuum.", "cluster": {"centre": "Ge2", "centre's_charge": 1.75, "centre's_neighbours": [{"atoms": "Ge2–O7", "group": "O(Ge), which leaves", "length_ang": 1.76, "bond_order": 0.79, "charge": -0.94, "hydrogen_bonds_accepted": 0}, {"atoms": "Ge2–O1", "group": "OH", "length_ang": 1.778, "bond_order": 0.77, "charge": -0.87, "hydrogen_bonds_accepted": 0, "angle_from_the_leaving_atom": 104}, {"atoms": "Ge2–O3", "group": "O(Ge)", "length_ang": 1.765, "bond_order": 0.77, "charge": -0.95, "hydrogen_bonds_accepted": 0, "angle_from_the_leaving_atom": 112}, {"atoms": "Ge2–O5", "group": "O(Ge)", "length_ang": 1.765, "bond_order": 0.77, "charge": -0.95, "hydrogen_bonds_accepted": 0, "angle_from_the_leaving_atom": 112}], "highest_filled_eV": -10.648, "lowest_empty_eV": 0.566}, "etchant_with_its_waters": {"molecules": "H₂O₂ + 3 H₂O", "highest_filled_eV": -10.452}}, "mechanism": "associative: the centre takes a new group, and the bond breaks afterwards", "lowest_path_found": [{"point": "the reactants' complex", "molecules": "Ge₄H₁₀O₄ + H₂O₂ + 3 H₂O", "free_energy_at_25_C_kJ_per_mol": {"ωB97M-V": 18.3, "PBE0-D3(BJ)": 13.9, "r²SCAN-D4": 10.9, "LC-ωPBE-D3(BJ)": 19.5, "ωB97M-V in C-PCM": 28.8}, "energy_without_thermal_terms_by_ωB97M-V_kJ_per_mol": -52.5, "centre": "Ge2", "centre's_charge": 1.74, "centre's_neighbours": [{"atoms": "Ge2–O7", "group": "O(Ge), which leaves", "length_ang": 1.755, "bond_order": 0.81, "charge": -0.93, "hydrogen_bonds_accepted": 0}, {"atoms": "Ge2–O1", "group": "OH", "length_ang": 1.765, "bond_order": 0.81, "charge": -0.88, "hydrogen_bonds_accepted": 0, "angle_from_the_leaving_atom": 108}, {"atoms": "Ge2–O3", "group": "O(Ge)", "length_ang": 1.786, "bond_order": 0.72, "charge": -0.9, "hydrogen_bonds_accepted": 2, "angle_from_the_leaving_atom": 110}, {"atoms": "Ge2–O5", "group": "O(Ge)", "length_ang": 1.769, "bond_order": 0.76, "charge": -0.91, "hydrogen_bonds_accepted": 1, "angle_from_the_leaving_atom": 113}]}, {"point": "saddle 1", "what": "Between the two ends of its descents, Ge2–O9 forms, H26 moves from O9 to O11 and H28 moves from O11 to O12.", "unstable_mode_per_cm": "617i", "that_mode_mostly_changes": ["O12–H28", "O11–H28"], "free_energy_at_25_C_kJ_per_mol": {"ωB97M-V": 66.7, "PBE0-D3(BJ)": 61.6, "r²SCAN-D4": 40.3, "LC-ωPBE-D3(BJ)": 68.7, "ωB97M-V in C-PCM": 68.5}, "energy_without_thermal_terms_by_ωB97M-V_kJ_per_mol": -0.5, "note": "By ωB97M-V, with the thermal terms, it lies under a neighbouring minimum, and so is no barrier from that side.", "centre": "Ge2", "centre's_charge": 1.68, "centre's_neighbours": [{"atoms": "Ge2–O7", "group": "O(Ge), which leaves", "length_ang": 1.824, "bond_order": 0.67, "charge": -0.9, "hydrogen_bonds_accepted": 2}, {"atoms": "Ge2–O1", "group": "OH", "length_ang": 1.808, "bond_order": 0.73, "charge": -0.88, "hydrogen_bonds_accepted": 0, "angle_from_the_leaving_atom": 118}, {"atoms": "Ge2–O3", "group": "O(Ge)", "length_ang": 1.805, "bond_order": 0.68, "charge": -0.91, "hydrogen_bonds_accepted": 1, "angle_from_the_leaving_atom": 120}, {"atoms": "Ge2–O5", "group": "O(Ge)", "length_ang": 1.83, "bond_order": 0.65, "charge": -0.96, "hydrogen_bonds_accepted": 0, "angle_from_the_leaving_atom": 93}, {"atoms": "Ge2–O9", "group": "O(O)", "length_ang": 2.021, "bond_order": 0.42, "charge": -0.49, "hydrogen_bonds_accepted": 1, "angle_from_the_leaving_atom": 84}], "other_changing_bonds": [{"atoms": "O9–H26", "length_ang": 1.476, "bond_order": 0.21}, {"atoms": "O11–H26", "length_ang": 1.046, "bond_order": 0.62}, {"atoms": "O11–H28", "length_ang": 1.184, "bond_order": 0.45}, {"atoms": "O12–H28", "length_ang": 1.24, "bond_order": 0.39}]}, {"point": "intermediate 1", "what": "an adduct", "molecules": "Ge₄H₁₁O₆⁻ + H₃O⁺ + 2 H₂O", "free_energy_at_25_C_kJ_per_mol": {"ωB97M-V": 70.0, "PBE0-D3(BJ)": 63.6, "r²SCAN-D4": 42.5, "LC-ωPBE-D3(BJ)": 72.7, "ωB97M-V in C-PCM": 63.9}, "energy_without_thermal_terms_by_ωB97M-V_kJ_per_mol": -3.6, "centre": "Ge2", "centre's_charge": 1.67, "centre's_neighbours": [{"atoms": "Ge2–O7", "group": "O(Ge), which leaves", "length_ang": 1.866, "bond_order": 0.58, "charge": -0.92, "hydrogen_bonds_accepted": 1}, {"atoms": "Ge2–O1", "group": "OH", "length_ang": 1.811, "bond_order": 0.72, "charge": -0.88, "hydrogen_bonds_accepted": 0, "angle_from_the_leaving_atom": 92}, {"atoms": "Ge2–O3", "group": "O(Ge)", "length_ang": 1.878, "bond_order": 0.59, "charge": -0.93, "hydrogen_bonds_accepted": 1, "angle_from_the_leaving_atom": 172}, {"atoms": "Ge2–O5", "group": "O(Ge)", "length_ang": 1.828, "bond_order": 0.64, "charge": -0.9, "hydrogen_bonds_accepted": 1, "angle_from_the_leaving_atom": 91}, {"atoms": "Ge2–O9", "group": "O(O)", "length_ang": 1.877, "bond_order": 0.62, "charge": -0.53, "hydrogen_bonds_accepted": 0, "angle_from_the_leaving_atom": 84}]}, {"point": "saddle 2", "what": "Between the two ends of its descents, H14 moves from O13 to O7.", "unstable_mode_per_cm": "540i", "that_mode_mostly_changes": ["O7–H14", "O13–H14"], "free_energy_at_25_C_kJ_per_mol": {"ωB97M-V": 63.3, "PBE0-D3(BJ)": 60.2, "r²SCAN-D4": 41.3, "LC-ωPBE-D3(BJ)": 67.2, "ωB97M-V in C-PCM": 49.4}, "energy_without_thermal_terms_by_ωB97M-V_kJ_per_mol": 0.2, "note": "By ωB97M-V, with the thermal terms, it lies under a neighbouring minimum, and so is no barrier from that side.", "centre": "Ge2", "centre's_charge": 1.69, "centre's_neighbours": [{"atoms": "Ge2–O7", "group": "OH(Ge), which leaves", "length_ang": 1.853, "bond_order": 0.59, "charge": -0.83, "hydrogen_bonds_accepted": 0}, {"atoms": "Ge2–O1", "group": "OH", "length_ang": 1.809, "bond_order": 0.72, "charge": -0.87, "hydrogen_bonds_accepted": 0, "angle_from_the_leaving_atom": 119}, {"atoms": "Ge2–O3", "group": "O(Ge)", "length_ang": 1.827, "bond_order": 0.64, "charge": -0.94, "hydrogen_bonds_accepted": 0, "angle_from_the_leaving_atom": 90}, {"atoms": "Ge2–O5", "group": "O(Ge)", "length_ang": 1.804, "bond_order": 0.71, "charge": -0.93, "hydrogen_bonds_accepted": 1, "angle_from_the_leaving_atom": 113}, {"atoms": "Ge2–O9", "group": "O(O)", "length_ang": 1.967, "bond_order": 0.49, "charge": -0.51, "hydrogen_bonds_accepted": 1, "angle_from_the_leaving_atom": 90}], "other_changing_bonds": [{"atoms": "O7–H14", "length_ang": 1.207, "bond_order": 0.41}, {"atoms": "O13–H14", "length_ang": 1.207, "bond_order": 0.42}]}, {"point": "intermediate 2", "what": "an adduct", "molecules": "Ge₄H₁₂O₆ + 3 H₂O", "free_energy_at_25_C_kJ_per_mol": {"ωB97M-V": 41.6, "PBE0-D3(BJ)": 44.9, "r²SCAN-D4": 31.2, "LC-ωPBE-D3(BJ)": 48.1, "ωB97M-V in C-PCM": 35.0}, "energy_without_thermal_terms_by_ωB97M-V_kJ_per_mol": -26.7, "centre": "Ge2", "centre's_charge": 1.7, "centre's_neighbours": [{"atoms": "Ge2–O7", "group": "OH(Ge), which leaves", "length_ang": 1.994, "bond_order": 0.41, "charge": -0.78, "hydrogen_bonds_accepted": 0}, {"atoms": "Ge2–O1", "group": "OH", "length_ang": 1.81, "bond_order": 0.72, "charge": -0.84, "hydrogen_bonds_accepted": 1, "angle_from_the_leaving_atom": 87}, {"atoms": "Ge2–O3", "group": "O(Ge)", "length_ang": 1.781, "bond_order": 0.74, "charge": -0.93, "hydrogen_bonds_accepted": 0, "angle_from_the_leaving_atom": 84}, {"atoms": "Ge2–O5", "group": "O(Ge)", "length_ang": 1.793, "bond_order": 0.71, "charge": -0.92, "hydrogen_bonds_accepted": 1, "angle_from_the_leaving_atom": 92}, {"atoms": "Ge2–O9", "group": "O(O)", "length_ang": 1.91, "bond_order": 0.56, "charge": -0.55, "hydrogen_bonds_accepted": 0, "angle_from_the_leaving_atom": 172}]}, {"point": "saddle 3", "what": "Between the two ends of its descents, Ge2–O7 breaks.", "unstable_mode_per_cm": "35i", "that_mode_mostly_changes": ["Ge2–O7"], "free_energy_at_25_C_kJ_per_mol": {"ωB97M-V": 49.8, "PBE0-D3(BJ)": 51.4, "r²SCAN-D4": 43.8, "LC-ωPBE-D3(BJ)": 54.7, "ωB97M-V in C-PCM": 45.9}, "energy_without_thermal_terms_by_ωB97M-V_kJ_per_mol": -16.6, "centre": "Ge2", "centre's_charge": 1.75, "centre's_neighbours": [{"atoms": "Ge2–O7", "group": "OH(Ge), which leaves", "length_ang": 3.468, "bond_order": 0, "charge": -0.89, "hydrogen_bonds_accepted": 0}, {"atoms": "Ge2–O1", "group": "OH", "length_ang": 1.755, "bond_order": 0.83, "charge": -0.87, "hydrogen_bonds_accepted": 0, "angle_from_the_leaving_atom": 73}, {"atoms": "Ge2–O3", "group": "O(Ge)", "length_ang": 1.761, "bond_order": 0.78, "charge": -0.9, "hydrogen_bonds_accepted": 1, "angle_from_the_leaving_atom": 79}, {"atoms": "Ge2–O5", "group": "O(Ge)", "length_ang": 1.764, "bond_order": 0.77, "charge": -0.92, "hydrogen_bonds_accepted": 1, "angle_from_the_leaving_atom": 72}, {"atoms": "Ge2–O9", "group": "O(O)", "length_ang": 1.826, "bond_order": 0.67, "charge": -0.53, "hydrogen_bonds_accepted": 0, "angle_from_the_leaving_atom": 172}]}, {"point": "the products' complex", "molecules": "Ge₃H₈O₅ + GeH₄O + 3 H₂O", "free_energy_at_25_C_kJ_per_mol": {"ωB97M-V": 39.3, "PBE0-D3(BJ)": 33.9, "r²SCAN-D4": 29.7, "LC-ωPBE-D3(BJ)": 41.3, "ωB97M-V in C-PCM": 38.7}, "energy_without_thermal_terms_by_ωB97M-V_kJ_per_mol": -21.0, "centre": "Ge2", "centre's_charge": 1.76, "centre's_neighbours": [{"atoms": "Ge2–O7", "group": "OH(Ge), which leaves", "length_ang": 3.692, "bond_order": 0, "charge": -0.85, "hydrogen_bonds_accepted": 1}, {"atoms": "Ge2–O1", "group": "OH", "length_ang": 1.763, "bond_order": 0.8, "charge": -0.85, "hydrogen_bonds_accepted": 1}, {"atoms": "Ge2–O3", "group": "O(Ge)", "length_ang": 1.765, "bond_order": 0.77, "charge": -0.91, "hydrogen_bonds_accepted": 1}, {"atoms": "Ge2–O5", "group": "O(Ge)", "length_ang": 1.753, "bond_order": 0.81, "charge": -0.94, "hydrogen_bonds_accepted": 0}, {"atoms": "Ge2–O9", "group": "O(O)", "length_ang": 1.812, "bond_order": 0.69, "charge": -0.53, "hydrogen_bonds_accepted": 0}]}], "barrier": {"at_25_C_kJ_per_mol": {"ωB97M-V": 70.0, "PBE0-D3(BJ)": 63.6, "r²SCAN-D4": 43.8, "LC-ωPBE-D3(BJ)": 72.7, "ωB97M-V in C-PCM": 68.5}, "range_over_the_methods_kJ_per_mol": 28.9, "that_range_as_percent_of_ωB97M-V's_barrier": 41, "by_ωB97M-V_it_runs": "from the separate reactants to intermediate 1", "its_parts_by_ωB97M-V_kJ_per_mol": {"energy_in_a_vacuum": -75.9, "the_continuum": 72.4, "zero_point_energy": 10.1, "thermal_enthalpy": -6.7, "minus_T_times_entropy": 70.2}, "the_same_rise_by_the_structures'_B3LYP-D4_kJ_per_mol": 59.6}, "rates": [{"celsius": 25, "barrier_by_ωB97M-V_kJ_per_mol": 70.0, "log10_of_the_rate_per_second_with_1_mol_per_L_of_etchant": {"ωB97M-V": 0.5, "PBE0-D3(BJ)": 1.6, "r²SCAN-D4": 5.1, "LC-ωPBE-D3(BJ)": 0.1, "ωB97M-V in C-PCM": 0.8}, "log10_of_the_dilute_rate_constant_from_the_separate_reactants_by_ωB97M-V_L_per_mol_s": 0.5}, {"celsius": 80, "barrier_by_ωB97M-V_kJ_per_mol": 82.8, "log10_of_the_rate_per_second_with_1_mol_per_L_of_etchant": {"ωB97M-V": 0.6, "PBE0-D3(BJ)": 1.6, "r²SCAN-D4": 4.7, "LC-ωPBE-D3(BJ)": 0.2, "ωB97M-V in C-PCM": 0.8}}], "net_reaction": {"about": "That bond's reaction with the neutral reagent, between separate molecules in the continuum with no explicit water, each at 1 mol/L but for water, which is pure. Against eight measured equilibria, ωB97M-V's net reactions are 28 kJ/mol (109%) too favourable for the four in which HF replaces a borate's OH, and 6 (47%) off on average for the rest.", "smiles": "OO + [OH][Ge]([O][GeH3])([O][GeH3])[O][GeH3] >> O[O][Ge]([OH])([O][GeH3])[O][GeH3] + [OH][GeH3]", "free_energy_at_25_C_kJ_per_mol": {"ωB97M-V": 15.3, "PBE0-D3(BJ)": 16.4, "r²SCAN-D4": 11.0, "LC-ωPBE-D3(BJ)": 20.8, "ωB97M-V in C-PCM": 18.5}, "energy_without_thermal_terms_by_ωB97M-V_kJ_per_mol": 21.5}, "other_saddles_or_held_points": {"about": "These are the structures' own B3LYP-D4 energies, with no thermal terms, above the reactants' complex. None is on the paths above.", "list": [{"between": ["intermediate 1", "an adduct"], "is_a_saddle": true, "energy_kJ_per_mol": 57.7, "changing_bonds_ang": ["O–H 1.47", "O–H 1.05", "O–H 1.16", "O–H 1.26"]}, {"between": ["intermediate 1", "an adduct"], "is_a_saddle": true, "energy_kJ_per_mol": 58.0, "changing_bonds_ang": ["O–H 1.18", "O–H 1.24"]}, {"between": ["the reactants' complex", "intermediate 2"], "is_a_saddle": true, "energy_kJ_per_mol": 67.0, "changing_bonds_ang": ["Ge–O 1.97", "O–H 1.53", "O–H 1.52", "O–H 1.03", "O–H 1.20", "O–H 1.03", "O–H 1.22"]}, {"between": ["intermediate 2", "an adduct"], "is_a_saddle": true, "energy_kJ_per_mol": 70.8, "changing_bonds_ang": ["O–H 1.20", "O–H 1.21", "O–H 1.02", "O–H 1.56"]}, {"between": ["the reactants' complex", "an adduct"], "is_a_saddle": true, "energy_kJ_per_mol": 71.3, "changing_bonds_ang": ["Ge–O 1.95", "O–H 1.27", "O–H 1.15", "O–H 1.04", "O–H 1.51"]}]}, "starts_in_the_search": 10390, "series": ["Ge(OH)–OGeH₃, with OH or OGeH₃ on the centre, in which what changes is the number of OGeH₃ groups on the centre", "Ge(OGeH₃)₂(OH)–OGeH₃ with each etchant"], "structures_ang": {"the separate cluster": ["O -1.548 -0.489 -2.768", "Ge -0.684 -0.200 -1.242", "O -0.814 1.510 -0.822", "Ge 0.299 2.519 0.217", "O 1.008 -0.665 -1.431", "Ge 2.173 -1.325 -0.189", "O -1.523 -1.223 -0.080", "Ge -1.664 -1.020 1.730", "H -1.151 -0.009 -3.512", "H -0.377 3.896 0.221", "H 0.344 1.874 1.610", "H 1.679 2.535 -0.457", "H 2.332 -0.262 0.908", "H 3.459 -1.544 -0.996", "H 1.581 -2.634 0.355", "H -0.241 -1.040 2.308", "H -2.496 -2.236 2.153", "H -2.378 0.314 1.994"], "the reactants' complex": ["O -0.777 1.681 1.663", "Ge -0.766 0.082 0.916", "O 0.908 -0.542 0.904", "Ge 1.438 -2.169 1.598", "O -1.341 0.228 -0.750", "Ge -1.245 -0.979 -2.131", "O -1.781 -0.965 1.891", "Ge -2.933 -2.301 1.409", "O 2.622 1.558 1.529", "O 1.741 2.662 1.235", "O 1.730 2.659 -1.397", "O 2.291 -0.036 -1.480", "O -1.015 2.767 -1.774", "H 0.101 2.126 1.544", "H 0.566 -3.238 0.929", "H 2.912 -2.239 1.189", "H 1.229 -2.091 3.115", "H -2.682 -1.469 -2.347", "H -0.293 -2.100 -1.695", "H -0.709 -0.157 -3.310", "H -3.112 -3.095 2.708", "H -2.262 -3.115 0.294", "H -4.229 -1.625 0.938", "H 2.052 0.766 1.355", "H 1.776 2.721 0.225", "H 1.929 1.702 -1.543", "H 0.764 2.745 -1.582", "H 1.937 -0.570 -2.206", "H 1.761 -0.289 -0.691", "H -1.403 3.402 -1.155", "H -1.206 1.882 -1.381"], "saddle 1": ["O -0.729 -1.533 2.311", "Ge -0.159 -0.493 0.947", "O -0.281 -1.083 -0.754", "Ge -1.555 -2.120 -1.534", "O 1.593 -0.979 1.153", "Ge 2.428 -2.265 0.208", "O 0.188 1.265 1.288", "Ge 1.640 1.843 2.240", "O -2.057 0.147 0.678", "O -2.445 1.050 1.745", "O -2.313 1.644 -1.327", "O -0.050 2.461 -1.105", "O 1.170 0.491 -2.407", "H -1.689 -1.446 2.416", "H -2.482 -1.189 -2.332", "H -0.764 -3.063 -2.453", "H -2.302 -2.873 -0.423", "H 2.812 -1.716 -1.179", "H 1.515 -3.500 0.083", "H 3.689 -2.591 1.032", "H 1.254 3.289 2.594", "H 1.782 0.964 3.490", "H 2.873 1.794 1.328", "H 0.693 -0.168 -1.839", "H -1.622 1.581 1.840", "H -2.268 0.967 -0.531", "H -2.412 1.112 -2.135", "H -1.216 2.089 -1.299", "H 0.094 2.136 -0.170", "H 0.505 1.832 -1.654", "H 2.110 0.352 -2.213"], "intermediate 1": ["O 0.140 -1.450 2.400", "Ge 0.125 -0.771 0.722", "O 1.883 -1.336 0.375", "Ge 3.301 -0.233 0.159", "O 0.588 0.983 0.490", "Ge -0.072 2.321 1.552", "O -1.680 -0.321 0.857", "Ge -2.926 -1.087 1.917", "O -0.437 -1.782 -0.756", "O 0.637 -2.400 -1.520", "O 0.841 -0.438 -3.378", "O -2.445 0.897 -1.362", "O -0.041 1.489 -1.955", "H 0.335 0.734 -2.551", "H 4.495 -1.197 0.012", "H 3.453 0.648 1.410", "H 3.115 0.604 -1.118", "H 1.072 3.346 1.595", "H -0.373 1.718 2.929", "H -1.324 2.888 0.867", "H -4.269 -0.614 1.331", "H -2.734 -0.573 3.354", "H -2.789 -2.618 1.842", "H 1.010 -1.840 2.579", "H 1.419 -2.175 -0.927", "H 0.820 -1.219 -2.763", "H 1.774 -0.321 -3.616", "H -2.232 0.438 -0.492", "H -2.970 1.676 -1.124", "H 0.336 1.337 -1.015", "H -1.050 1.298 -1.816"], "saddle 2": ["O 1.341 1.543 -1.284", "Ge 0.638 0.653 0.125", "O 2.206 -0.206 0.503", "Ge 3.886 0.259 0.055", "O 0.373 1.294 1.791", "Ge 1.327 0.780 3.253", "O -0.186 -0.979 -0.178", "Ge 0.720 -2.595 -0.229", "O -1.033 1.580 -0.339", "O -2.002 1.576 0.743", "O -2.231 1.116 -2.708", "O -3.748 -1.023 -2.069", "O -2.553 -1.008 0.279", "H -1.374 -1.045 0.023", "H 4.779 -0.619 0.950", "H 4.101 1.755 0.348", "H 4.113 -0.058 -1.435", "H 2.769 1.291 3.114", "H 0.587 1.484 4.404", "H 1.257 -0.749 3.385", "H 1.268 -2.889 1.170", "H -0.421 -3.549 -0.618", "H 1.785 -2.483 -1.320", "H 0.712 2.186 -1.648", "H -1.392 1.611 1.522", "H -1.816 1.305 -1.824", "H -2.717 1.922 -2.939", "H -3.234 -0.245 -2.417", "H -3.484 -1.775 -2.621", "H -3.050 -1.076 -0.596", "H -2.622 -0.057 0.559"], "intermediate 2": ["O -1.445 1.582 -0.193", "Ge -0.845 -0.125 -0.131", "O -1.175 -1.416 -1.313", "Ge -1.774 -3.105 -1.015", "O 0.394 -0.416 1.132", "Ge 2.023 -1.208 0.923", "O 0.541 0.438 -1.449", "Ge 0.929 -0.401 -3.058", "O -2.333 -0.702 0.919", "O -2.794 0.315 1.846", "O 0.259 3.466 0.841", "O -0.727 -0.079 3.559", "O 2.126 2.400 -0.795", "H -0.405 2.831 0.473", "H -3.311 -3.069 -0.985", "H -1.178 -3.602 0.311", "H -1.242 -3.891 -2.223", "H 3.029 -0.134 0.482", "H 2.334 -1.747 2.326", "H 1.872 -2.324 -0.120", "H 1.364 -1.830 -2.736", "H -0.333 -0.300 -3.915", "H 2.081 0.465 -3.589", "H -2.177 1.631 0.452", "H -2.144 0.232 2.595", "H -0.055 4.344 0.579", "H 1.549 2.885 -0.150", "H -0.190 -0.204 2.734", "H -0.386 0.733 3.964", "H 2.851 2.031 -0.267", "H 1.163 1.198 -1.198"], "saddle 3": ["O 1.530 -1.908 -0.429", "Ge 0.055 -1.051 -0.842", "O 0.285 0.666 -1.160", "Ge -0.970 1.918 -1.662", "O -1.289 -1.294 0.274", "Ge -1.389 -2.001 1.964", "O 1.047 0.094 2.277", "Ge 0.353 1.771 2.207", "O -0.433 -1.881 -2.394", "O -1.471 -1.108 -3.054", "O -3.450 -1.806 -1.365", "O 3.314 -0.239 0.696", "O 2.834 1.672 -1.133", "H 1.904 1.341 -1.180", "H -2.330 1.432 -1.152", "H -0.484 3.197 -0.971", "H -0.892 2.006 -3.191", "H -2.589 -2.957 1.858", "H -1.672 -0.829 2.908", "H -0.079 -2.739 2.259", "H 1.286 2.647 1.357", "H -1.049 1.652 1.593", "H 0.274 2.269 3.663", "H 2.226 -1.334 -0.008", "H -2.297 -1.395 -2.571", "H -4.126 -1.116 -1.293", "H -2.809 -1.614 -0.641", "H 3.319 0.512 0.047", "H 4.237 -0.478 0.868", "H 2.764 2.546 -0.721", "H 1.900 0.028 1.798"], "the products' complex": ["O -1.484 0.086 0.964", "Ge -0.269 0.557 -0.224", "O 0.295 -0.872 -1.092", "Ge 1.032 -1.002 -2.771", "O 1.034 1.450 0.537", "Ge 2.716 1.822 -0.087", "O 1.276 -2.651 0.750", "Ge 2.966 -2.157 1.235", "O -1.034 1.734 -1.369", "O -2.046 1.035 -2.146", "O -3.646 1.636 1.560", "O -4.259 2.016 -1.060", "O -0.672 -1.939 2.481", "H 0.937 -2.066 0.030", "H 2.341 -1.768 -2.548", "H 1.249 0.427 -3.283", "H 0.007 -1.788 -3.598", "H 3.524 2.067 1.191", "H 2.587 3.077 -0.963", "H 3.199 0.601 -0.881", "H 3.828 -2.112 -0.036", "H 3.400 -3.263 2.206", "H 2.885 -0.782 1.919", "H 0.085 -2.261 1.920", "H -2.891 1.412 -1.755", "H -4.289 1.089 2.035", "H -1.193 -0.665 1.566", "H -0.264 -1.624 3.302", "H -4.342 2.969 -1.217", "H -4.108 1.924 -0.083", "H -2.864 1.049 1.416"]}, "run_times": ["search by a learned potential (OrbMol-v2) plus a model of solvation (31 atoms): 865 s on 32 vCPUs (AMD EPYC).", "convergence of saddles, with the descents to their ends, by B3LYP-D4 in C-PCM water, in PySCF, 8 runs (31 atoms): 867 to 1,534 s each on 16 vCPUs (AMD EPYC, Intel Xeon).", "relaxation of the lowest candidates by B3LYP-D4 in C-PCM water, in PySCF, 5 runs (31 atoms): 69 to 1,051 s each on 16 vCPUs (AMD EPYC, Intel Xeon).", "vibrations by B3LYP-D4 in C-PCM water, in PySCF, 7 runs (31 atoms): 1,461 to 2,517 s each on 32 vCPUs (AMD EPYC, Intel Xeon).", "def2-TZVPD single points in PySCF, in four functionals in SMD water, and in ωB97M-V also in C-PCM and a vacuum, 10 runs (31 atoms): 1,060 to 1,517 s each on 8 vCPUs (AMD EPYC, Intel Xeon).", "search by a learned potential (OrbMol-v2) plus a model of solvation, 3 runs (13 to 18 atoms): 112 to 149 s each on 16 vCPUs (AMD EPYC).", "relaxation of the lowest candidates by B3LYP-D4 in C-PCM water, in PySCF, 2 runs (16 to 18 atoms): 322 to 326 s each on 8 vCPUs (AMD EPYC, Intel Xeon).", "vibrations by B3LYP-D4 in C-PCM water, in PySCF, 2 runs (16 to 18 atoms): 356 to 479 s each on 16 vCPUs (AMD EPYC).", "relaxation of the lowest candidates by B3LYP-D4 in C-PCM water, in PySCF, 3 runs (4 to 13 atoms): 19 to 130 s each on 4 vCPUs (AMD EPYC).", "vibrations by B3LYP-D4 in C-PCM water, in PySCF, 3 runs (4 to 13 atoms): 13 to 184 s each on 4 vCPUs (AMD EPYC, Intel Xeon).", "search by a learned potential (OrbMol-v2) plus a model of solvation, 2 runs (4 to 6 atoms): 14 to 60 s each on 4 vCPUs (AMD EPYC).", "def2-TZVPD single points in PySCF, in four functionals in SMD water, and in ωB97M-V also in C-PCM and a vacuum, 5 runs (4 to 18 atoms): 22 to 619 s each on 4 vCPUs (AMD EPYC, Intel Xeon)."]}